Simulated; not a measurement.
{"formula": "Mg2In", "space_group": "P-62m", "property": "electron–phonon coupling and superconductivity", "method": {"name": "Harmonic phonons and their coupling to the electrons by linear response in r²SCAN, without spin–orbit coupling, and then the isotropic Eliashberg equations, with an assumed μ* of 0.13, the conventional value (arXiv:cond-mat/9604124), which we take at the phonons' root mean square energy", "program": "dft", "known_error": "In our tests on 39 superconductors it gave 0.3 to 5.5 times the measured transition temperature, and typically 1.3 times, on 20 its λ was typically 1.5 times the value inferred from experiment, and a few metals that hardly superconduct, or don't, got transitions of up to 12 K."}, "notes": ["The mesh of phonons stands for a supercell 14 Å wide. The electrons' smearing of 0.4 eV, with which the phonons were calculated, can hide a weak charge-density wave. For the sums over the Fermi surface, the phonons and their coupling were interpolated onto a much denser mesh.", "A transition temperature of zero means that none was found down to 0.1 K.", "Our own script gets the gap at 0 K, which is Δ and not 2Δ, from the isotropic transition by Mitrović's fit, the coherence length from that gap, and the penetration depth from λ and the plasma energy, as means over directions for a crystal without defects."], "caution": "Some of these results are doubtful; see the notes after them.", "values": {"electron_phonon_coupling_lambda": 0.41, "lambda_by_the_element_that_moves": {"Mg": 0.18, "In": 0.23}, "three_lowest_branches_share_of_lambda_percent": 35, "most_strongly_coupled_share_of_the_zone_that_gives_half_of_lambda_percent": 43, "superconducting_temperature_K": 0.21, "superconducting_temperature_at_other_mu_star_K": {"0.10": 0.48, "0.16": 0}, "superconducting_temperature_anisotropic_K": 0.23, "superconducting_temperature_by_mcmillans_formula_K": 0.26, "superconducting_temperature_by_allen_and_dynes_formula_K": 0.27, "superconducting_gap_meV": 0.032, "london_penetration_depth_nm": 38, "coherence_length_nm": 4600, "sommerfeld_coefficient_with_phonon_enhancement_mJ_per_K2_per_mol_of_formula_units": 3.3, "states_of_both_spins_at_fermi_level_per_eV_per_atom": 0.33, "plasma_energy_eV": 6.2, "root_mean_square_fermi_speed_1e6_m_per_s": 0.99, "coupling_weighted_logarithmic_mean_phonon_energy_meV": 11, "coupling_weighted_root_mean_square_phonon_energy_meV": 16, "lambda_times_mean_square_phonon_energy_meV2": 100, "phonon_energy_below_which_half_of_lambda_lies_meV": 9.5, "highest_phonon_energy_meV": 30}, "measured": ["Measured: superconducting temperature 3.2 K."], "structure": {"cell": {"a": 8.31, "c": 3.406}, "sites": [["Mg", "3f", 0.3693, 0, 0], ["Mg", "3g", 0.7076, 0, 0.5], ["In", "1a", 0, 0, 0], ["In", "2d", "1/3", "2/3", 0.5]], "relaxed_in": "r²SCAN", "starting_structure": "a calculated one from the Materials Project"}, "ground_state": {"method": "r²SCAN", "program": "dft", "energy_above_hull_meV_per_atom": 0, "magnetic_order": "none"}, "notes_on_the_results": {"notes": ["The anisotropic transition temperature is from equations that let the gap vary over the Fermi surface, and follow the density of states away from the Fermi level. At a quarter of that temperature, the middle 90% of the states at the Fermi level have gaps of 0.029 to 0.043 meV, a spread of 41% of their mean. With a transition under 1 K, that spread is unsure, and isn't among the values.", "With an eighth of the points on the mesh for the Fermi surface, λ comes out 5% higher, and the transition within 0.1 K. That is usually mostly the coarser mesh's own error, and no error bar. The full mesh's density of states is within 3% of the converged one. The phonons' own mesh wasn't refined."]}, "run_times": {"this_property": ["r²SCAN single point, 2 runs (9 atoms): 9 s (63 k-points) and 19 s (540 k-points) on 4 vCPUs (AMD EPYC).", "r²SCAN relaxation, 2 runs (9 atoms, 4 steps): 11 s (275 k-points) and 15 s (540 k-points) on 16 vCPUs (AMD EPYC).", "r²SCAN DFPT electron–phonon coupling with its ground state, Boltzmann resistivity and Eliashberg equations (9 atoms, 128 k-points, 16-point q-mesh, 3,456-point fine k- and q-mesh): 34 min on 60 vCPUs (Intel Xeon).", "Together these used 34 vCPU-hours."]}}